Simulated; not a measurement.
{"formula": "WMoSe3S", "space_group": "P-6m2", "property": "lattice thermal conductivity", "of": {"temperature_K": 300}, "method": {"name": "the phonons' Boltzmann equation with three-phonon, four-phonon and isotope scattering, and wave-like tunnelling between branches, on forces from r²SCAN+rVV10", "program": "The DFT code, phono3py 4.13 and FourPhonon 1.3, with our own scripts for the force constants", "known_error": "In our test of r²SCAN+rVV10 near 300 K on 14 crystals of layers or chains, and none of molecules, it was typically a factor of 1.4 from the measured value, and mostly too high."}, "notes": ["W and Mo are ordered here on sites with like surroundings, over which a real sample may mix them at random. The conductivity is the ordered model's. Scattering by disorder is left out, so the disordered alloy's may be several times lower, above all where it mixes unlike masses.", "The conductivity is a mean over directions, for the perfect lattice as it is at 0 K, whether or not that survives to this temperature.", "The force constants were fitted to the forces in 90 randomly displaced supercells, with Born charges found by perturbation theory with r²SCAN.", "Across weak bonds the value is the least sure: in three layered crystals, other random supercells moved it by 11 to 24%, and the ratio of the best direction to the worst by up to 37%.", "The strongest bonds set the cubic forces' share, which says little of a loosely held atom.", "The carriers' medians are weighted by the heat that each mode carries, and that of the free path needn't be the product of the other two. These medians follow whichever modes still carry the heat, so more scattering can raise them.", "The carriers' speed along a direction is only its part that way, and the figures that name no direction are of the mean.", "Branches are counted from the lowest at each wavevector.", "The phonons' mesh has 675 wavevectors, and a listed mode's share of the heat is that of all its equivalent wavevectors together. The modes nearest Γ also stand for the longer waves that the mesh misses, so their shares, and those of the lowest frequencies, depend on the mesh.", "The grains' walls are taken to scatter every phonon. The values by axis within one grain include tunnelling.", "An element's sites are numbered in the order in which the structure lists them.", "Wavevectors q are in the reciprocal axes of the conventional cell.", "The values leave out spin–orbit coupling."], "caution": "The crystal's structure or ground state is in some doubt; see the notes after the results.", "structure": {"cell": {"a": 3.267, "c": 25.942}, "sites": [["W", "1a", 0, 0, 0], ["W", "1b", 0, 0, 0.5], ["Mo", "2h", "1/3", "2/3", 0.2458], ["Se", "2g", 0, 0, 0.1814], ["Se", "2g", 0, 0, 0.3102], ["Se", "2h", "1/3", "2/3", 0.4353], ["S", "2h", "1/3", "2/3", 0.059]], "relaxed_in": "r²SCAN+rVV10", "starting_structure": "a calculated one from the Alexandria database"}, "values": {"conductivity_W_per_m_K": 46, "conductivity_by_axis_W_per_m_K": {"a": 68, "b": 68, "c": 1.6}, "isotopically_pure_conductivity_W_per_m_K": 53, "conductivity_in_100_nm_grains_W_per_m_K": 17, "conductivity_by_axis_within_one_100_nm_grain_W_per_m_K": {"a": 26, "b": 26, "c": 0.43}, "frequency_below_which_heat_is_carried_in_100_nm_grains_cm-1": {"50%": 92, "90%": 140}, "percent_of_heat_by_the_lowest_three_branches_in_100_nm_grains": 24, "lattice_thermal_diffusivity_mm2_per_s": 25, "isochoric_heat_capacity_MJ_per_m3_K": 1.87, "heat_carriers": {"median_free_path_nm": 190, "median_speed_km_per_s": 2.8, "median_lifetime_ps": 53, "percent_of_heat_capacity_that_carries_half_the_heat": 4.0}, "heat_carriers_along_the_best_direction": {"median_speed_km_per_s": 2.4, "median_lifetime_ps": 52, "percent_of_heat_capacity_that_carries_half_the_heat": 2.6}, "heat_carriers_along_the_worst_direction": {"median_speed_km_per_s": 1.4, "median_lifetime_ps": 140, "percent_of_heat_capacity_that_carries_half_the_heat": 0.09}, "frequency_below_which_heat_is_carried_cm-1": {"50%": 74, "90%": 127}, "percent_of_heat_by_frequency_cm-1": {"0 to 40": 15, "40 to 60": 20, "60 to 80": 17, "80 to 100": 15, "100 to 120": 16, "120 to 140": 11, "over 140": 5}, "percent_of_heat_by_branch": {"1": 8, "2": 8, "3": 7, "4": 7, "5": 7, "6": 6, "7 to 36": 56}, "modes_that_carry_the_most_heat": [{"branch": 10, "at": "q = (1/15, 0, 1/3)", "equivalent_wavevectors": 12, "frequency_cm-1": 44, "speed_km_per_s": 5.0, "lifetime_ps": 130, "percent_of_heat": 2.6}, {"branch": 8, "at": "q = (1/15, 0, 1/3)", "equivalent_wavevectors": 12, "frequency_cm-1": 39, "speed_km_per_s": 4.1, "lifetime_ps": 90, "percent_of_heat": 2.0}, {"branch": 12, "at": "q = (1/15, 0, 1/3)", "equivalent_wavevectors": 12, "frequency_cm-1": 48, "speed_km_per_s": 4.5, "lifetime_ps": 76, "percent_of_heat": 1.6}, {"branch": 8, "at": "q = (1/15, 0, 0)", "equivalent_wavevectors": 6, "frequency_cm-1": 39, "speed_km_per_s": 4.5, "lifetime_ps": 94, "percent_of_heat": 1.6}, {"branch": 3, "at": "q = (1/15, 0, 1/3)", "equivalent_wavevectors": 12, "frequency_cm-1": 26, "speed_km_per_s": 3.0, "lifetime_ps": 130, "percent_of_heat": 1.5}, {"branch": 11, "at": "q = (1/15, 0, 1/3)", "equivalent_wavevectors": 12, "frequency_cm-1": 47, "speed_km_per_s": 4.2, "lifetime_ps": 74, "percent_of_heat": 1.4}, {"branch": 9, "at": "q = (1/15, 1/15, 1/3)", "equivalent_wavevectors": 12, "frequency_cm-1": 64, "speed_km_per_s": 4.0, "lifetime_ps": 86, "percent_of_heat": 1.2}, {"branch": 9, "at": "q = (2/15, 0, 1/3)", "equivalent_wavevectors": 12, "frequency_cm-1": 73, "speed_km_per_s": 4.0, "lifetime_ps": 87, "percent_of_heat": 1.2}], "heat_capacity_weighted_anharmonic_linewidth_percent_of_frequency": 0.24, "cubic_forces_at_classical_thermal_displacements_percent_of_harmonic": 12, "four_phonon_percent_of_heat_carrying_phonons_scattering": 2, "tunnelling_percent_of_conductivity": 0}, "ground_state": {"method": "r²SCAN+rVV10", "program": "dft", "energy_above_hull_meV_per_atom": 11, "magnetic_order": "none"}, "notes_on_the_results": {"notes": ["The conductivity would be 3% higher without four-phonon scattering, and 19% lower in the relaxation-time approximation.", "Our own correction for the longest sound waves, which phono3py's mesh samples poorly, gives 4% of the conductivity.", "By the fitted force constants, the lowest optical mode at Γ is 16 cm⁻¹, moving the atoms mostly perpendicular to c, with 63% of its kinetic energy on W (35% on W1 and 28% on W2), 25% on Se (24% on Se3) and 12% on S; and the lowest mode of the waves that double the cell, at A, is 9 cm⁻¹, moving the atoms mostly perpendicular to c, with 53% of its kinetic energy on Se (27% on Se3 and 13% on Se2), 32% on W (32% on W2) and 15% on Mo. Under 40 cm⁻¹ the fit can be off by tens of cm⁻¹, and can hide a weak instability. A mode can be low because its atoms are heavy, so these shares needn't show which atom is held most loosely.", "A separate calculation of its harmonic spectrum, by frozen waves, found no imaginary mode at its own wavevectors.", "The remaining notes are on the crystal's structure and ground state.", "The crystal's relaxation began in space group P3m1 with 12 atoms in the primitive cell, and ended within 0.03 Å of the higher symmetry of space group P-6m2.", "At its size, the gap in r²SCAN+rVV10 is typically 20 to 40% too narrow, by our tests, and can be under half the real one."]}, "run_times": {"this_property": ["Drawing of randomly displaced supercells: 1 s on 4 vCPUs (AMD EPYC).", "r²SCAN+rVV10 single point, 94 runs: from 9 s (36 atoms, 9 k-points) to 38 s (48 atoms, 9 k-points) on 16 vCPUs, summing to 28 min.", "r²SCAN DFPT permittivity and Born charges with their ground state (12 atoms, 200 k-points, 392-point k-mesh for the density and further k-points of its own for the field's response): 47 s on 16 vCPUs (AMD EPYC).", "phono3py and FourPhonon, phonon Boltzmann transport with three-phonon scattering and randomly sampled four-phonon processes, after a fit of force constants to given forces (12 atoms, 675 three-phonon q-points): 3.8 min on 16 vCPUs (AMD EPYC).", "Together these used 8.6 vCPU-hours."]}}